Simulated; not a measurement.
{"formula": "Yb2CdPb", "space_group": "Fm-3m", "property": "plasma frequency and Fermi velocity", "method": {"name": "r²SCAN", "program": "The DFT code and BoltzTraP2 26.3.1", "known_error": "In our tests on 28 metals, its plasma frequencies missed the measured ones by 13% in the median and were mostly too high, most of all in the magnets Fe and FeSn, at 1.7 and 2.6 times the measured."}, "notes": ["BoltzTraP2 interpolated the bands from 2925 irreducible k-points. The sums over the Fermi surface are at 300 K, without spin–orbit coupling. The plasma frequency is Drude's, unscreened. All electrons are taken to have one mean free path λ, which isn't calculated. Correlations that make electrons heavier are left out.", "The remaining notes are on the crystal's structure and ground state.", "r²SCAN binds trivalent Yb too weakly, by about 0.6 eV for each Yb atom beyond its usual error, and divalent YbCl₂ by 0.4, in our tests against measurement. It also puts Yb's filled 4f levels too high, which narrows the gap of a compound of divalent Yb or closes it."], "caution": "The crystal's structure or ground state is in some doubt; see the notes after the results.", "structure": {"cell": {"a": 7.588}, "sites": [["Yb", "8c", 0.25, 0.25, 0.25], ["Cd", "4a", 0, 0, 0], ["Pb", "4b", 0.5, 0.5, 0.5]], "relaxed_in": "r²SCAN", "starting_structure": "a calculated one from the Alexandria database"}, "values": {"plasma_frequency_eV": 3.21, "rms_fermi_velocity_1e5_m_per_s": 4.59, "resistivity_times_mean_free_path_1e-16_ohm_m2": 25.5}, "ground_state": {"method": "r²SCAN", "program": "dft", "energy_above_hull_meV_per_atom": 0, "magnetic_order": "none"}, "notes_on_the_results": {"notes": ["On their own k-mesh, these sums have 0.51 states per eV and atom at the Fermi level.", "The remaining notes are on the crystal's structure and ground state.", "Spin–orbit coupling takes the ground state's density of states at the Fermi level from 0.47 to 0.77 per eV per atom. So large a change may come from a sharp peak, and is then unreliable."]}, "run_times": {"this_property": ["r²SCAN single point with band energies, 9 runs (4 atoms, 432 k-points): from 9 s (bands at 35 k-points) to 35 s (bands at 320 k-points) on 4 vCPUs (Intel Xeon), summing to 3.2 min.", "r²SCAN single point with band energies, 3 runs (4 atoms, 432 k-points): from 10 s (bands at 1,059 k-points) to 18 s (bands at 1,463 k-points) on 16 vCPUs (Intel Xeon), summing to 44 s.", "BoltzTraP2, band interpolation and Boltzmann transport, 6 runs (4 atoms, 17 bands): from 25 s (165 irreducible k-points) to 2.4 min (2,925 irreducible k-points) on 4 vCPUs (Intel Xeon), summing to 5.0 min.", "Together these used 45 vCPU-minutes."]}}